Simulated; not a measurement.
{"formula": "BaSm2Ti4O12", "space_group": "Pm", "property": "the electronic and static permittivities, Born charges and optical vibrations at Γ", "method": {"name": "the dielectric response, starting from the crystal as relaxed in r²SCAN", "program": "our DFT code", "in_general": "Perturbation theory gives the electronic permittivity and, except in most magnets, the Born charges. Where it can't take the ground state's functional, another stands in. Harmonic vibrations give the ions' part. Against measurements, r²SCAN's electronic permittivity was typically 5% off (HSE06's 2%), at worst 31% high or 66% low, and the top frequency 3%. Across 120 crystals, r²SCAN's static permittivity was typically 4% off below 20, and 21% above. Our DFT code gives the electrons' response and force constants. A repeat uses VASP. Our own scripts take slopes where runs give only forces or Berry phases, impose symmetry and sum rules, find the modes, and apply Gonze and Lee's formulas.", "caveats": ["The real crystal is orthorhombic, with some Ba and some vacancies on the Sm sites at random. This is an ordered model of it.", "Our PAW files hold the 4f electrons of Sm in the core, as those of a trivalent ion, so its 4f moments and levels are left out unless a method treats that shell by name."]}, "structure": {"cell": {"a": 12.182, "b": 7.621, "c": 22.492, "beta": 90.38}, "sites": [["Ba", "1a", 0.0015, 0, -0.0006], ["Ba", "1a", 0.1028, 0, 0.2689], ["Ba", "1a", 0.299, 0, 0.6434], ["Ba", "1a", 0.6152, 0, 0.1527], ["Ba", "1a", 0.8031, 0, 0.7599], ["Ba", "1b", 0.1148, 0.5, 0.2558], ["Ba", "1b", 0.3043, 0.5, 0.6324], ["Ba", "1b", 0.5989, 0.5, 0.137], ["Ba", "1b", 0.7984, 0.5, 0.7494], ["Sm", "1a", 0.1161, 0, 0.8238], ["Sm", "1a", 0.2024, 0, 0.4545], ["Sm", "1a", 0.3002, 0, 0.0738], ["Sm", "1a", 0.3997, 0, 0.9058], ["Sm", "1a", 0.5143, 0, 0.4051], ["Sm", "1a", 0.6022, 0, 0.5708], ["Sm", "1a", 0.7094, 0, 0.9568], ["Sm", "1a", 0.7861, 0, 0.3219], ["Sm", "1a", 0.9003, 0, 0.4997], ["Sm", "1b", 0.014, 0.5, 0.995], ["Sm", "1b", 0.1029, 0.5, 0.8255], ["Sm", "1b", 0.2093, 0.5, 0.4413], ["Sm", "1b", 0.2875, 0.5, 0.0772], ["Sm", "1b", 0.4075, 0.5, 0.8949], ["Sm", "1b", 0.6133, 0.5, 0.5745], ["Sm", "1b", 0.7069, 0.5, 0.9429], ["Sm", "1b", 0.7957, 0.5, 0.326], ["Sm", "1b", 0.8958, 0.5, 0.4906], ["Ti", "2c", 0.0007, 0.2494, 0.3857], ["Ti", "2c", 0.0432, 0.2497, 0.7082], ["Ti", "2c", 0.0835, 0.251, 0.1178], ["Ti", "2c", 0.1041, 0.2552, 0.5541], ["Ti", "2c", 0.2063, 0.2496, 0.9462], ["Ti", "2c", 0.3082, 0.2486, 0.3441], ["Ti", "2c", 0.3202, 0.2459, 0.7835], ["Ti", "2c", 0.3607, 0.2483, 0.191], ["Ti", "2c", 0.4053, 0.2563, 0.5106], ["Ti", "2c", 0.5045, 0.2518, 0.0125], ["Ti", "2c", 0.5437, 0.249, 0.6881], ["Ti", "2c", 0.5802, 0.2542, 0.2882], ["Ti", "2c", 0.6045, 0.2432, 0.842], ["Ti", "2c", 0.6946, 0.2604, 0.4491], ["Ti", "2c", 0.8033, 0.2563, 0.0589], ["Ti", "2c", 0.8202, 0.2539, 0.6113], ["Ti", "2c", 0.8608, 0.2529, 0.2122], ["Ti", "2c", 0.9036, 0.2501, 0.8822], ["O", "1a", 0.029, 0, 0.4015], ["O", "1a", 0.0423, 0, 0.7276], ["O", "1a", 0.1017, 0, 0.0989], ["O", "1a", 0.0768, 0, 0.5396], ["O", "1a", 0.2294, 0, 0.9696], ["O", "1a", 0.2682, 0, 0.3508], ["O", "1a", 0.296, 0, 0.772], ["O", "1a", 0.3884, 0, 0.1692], ["O", "1a", 0.4353, 0, 0.5015], ["O", "1a", 0.4625, 0, 1.0067], ["O", "1a", 0.5179, 0, 0.673], ["O", "1a", 0.6111, 0, 0.2755], ["O", "1a", 0.6395, 0, 0.8443], ["O", "1a", 0.6825, 0, 0.4714], ["O", "1a", 0.8139, 0, 0.0524], ["O", "1a", 0.8036, 0, 0.5889], ["O", "1a", 0.857, 0, 0.2231], ["O", "1a", 0.8735, 0, 0.8898], ["O", "1b", 0.0208, 0.5, 0.7238], ["O", "1b", 0.1114, 0.5, 0.1237], ["O", "1b", 0.1339, 0.5, 0.5542], ["O", "1b", 0.1917, 0.5, 0.924], ["O", "1b", 0.3115, 0.5, 0.3479], ["O", "1b", 0.3056, 0.5, 0.8074], ["O", "1b", 0.358, 0.5, 0.1752], ["O", "1b", 0.3662, 0.5, 0.51], ["O", "1b", 0.5348, 0.5, -0.0044], ["O", "1b", 0.5438, 0.5, 0.6712], ["O", "1b", 0.5992, 0.5, 0.3034], ["O", "1b", 0.5817, 0.5, 0.8568], ["O", "1b", 0.73, 0.5, 0.4278], ["O", "1b", 0.7676, 0.5, 0.049], ["O", "1b", 0.7937, 0.5, 0.6238], ["O", "1b", 0.8905, 0.5, 0.2305], ["O", "1b", 0.9377, 0.5, 0.8963], ["O", "1b", 0.9598, 0.5, 0.3904], ["O", "2c", 0.0188, 0.231, 0.1895], ["O", "2c", 0.055, 0.2201, 0.9172], ["O", "2c", 0.075, 0.2868, 0.4689], ["O", "2c", 0.1245, 0.2445, 0.6418], ["O", "2c", 0.1419, 0.2921, 0.3565], ["O", "2c", 0.1594, 0.3037, 0.0249], ["O", "2c", 0.163, 0.2686, 0.7655], ["O", "2c", 0.2424, 0.2345, 0.133], ["O", "2c", 0.2511, 0.1874, 0.8678], ["O", "2c", 0.255, 0.1987, 0.5412], ["O", "2c", 0.2775, 0.2399, 0.2562], ["O", "2c", 0.322, 0.2351, 0.4305], ["O", "2c", 0.3626, 0.2865, 0.9645], ["O", "2c", 0.3882, 0.2729, 0.7115], ["O", "2c", 0.435, 0.2789, 0.0831], ["O", "2c", 0.4478, 0.2245, 0.8342], ["O", "2c", 0.4557, 0.2025, 0.3332], ["O", "2c", 0.467, 0.2589, 0.5862], ["O", "2c", 0.5144, 0.2697, 0.2129], ["O", "2c", 0.5464, 0.2844, 0.4728], ["O", "2c", 0.5791, 0.2147, 0.9285], ["O", "2c", 0.6255, 0.2519, 0.7558], ["O", "2c", 0.6458, 0.2056, 0.0422], ["O", "2c", 0.6607, 0.1946, 0.3699], ["O", "2c", 0.6636, 0.2286, 0.634], ["O", "2c", 0.7394, 0.2696, 0.2636], ["O", "2c", 0.7428, 0.309, 0.529], ["O", "2c", 0.7577, 0.3038, 0.8568], ["O", "2c", 0.7798, 0.2634, 0.1437], ["O", "2c", 0.8306, 0.2641, 0.9696], ["O", "2c", 0.858, 0.2157, 0.4318], ["O", "2c", 0.8892, 0.2283, 0.6843], ["O", "2c", 0.9315, 0.2243, 0.3131], ["O", "2c", 0.9438, 0.2762, 0.5621], ["O", "2c", 0.9585, 0.2904, 0.0672], ["O", "2c", 0.9617, 0.2457, 0.8079]], "relaxed_in": "r²SCAN", "starting_structure": "a guess, made by putting Sm into the structure of BaNd2Ti4O12 from the Crystallography Open Database"}, "values": {"electronic_permittivity": null, "static_permittivity": null, "refractive_index": null, "birefringence": null, "lowest_optical_vibration_at_Γ_in_cm⁻¹": null, "highest_vibration_at_Γ_without_the_longitudinal_shift_in_cm⁻¹": null, "highest_vibration_at_Γ_with_the_longitudinal_shift_in_cm⁻¹": null}, "notes_on_the_results": {"notes": ["Permittivity: no result. This cell's response would need more memory than we allow."]}, "run_times": {"this_calculation": ["Our DFT code, r²SCAN DFPT Γ-point phonons, permittivity and Born charges with their ground state, out of memory (171 atoms, 8 k-points): 2.1 min on 16 vCPUs (Intel Xeon)."]}}